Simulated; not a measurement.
{"property": "formation energy and charge levels of a defect in a 2D semiconductor or insulator", "host": "monolayer WSe₂ (2H) under 2% biaxial compression", "formula": "WSe2", "defect": "Ge on a site of Se", "symbol": "Ge_Se", "series": ["Atoms on a site of Se, in monolayer WSe₂ under 2% biaxial compression, with what is put in changing", "Ge_Se in monolayer WSe₂, with the biaxial strain changing"], "method": "Plane-wave PAW DFT in our DFT code, on a free-standing monolayer that repeats only in its plane, with no symmetry and no vibrations. r²SCAN+rVV10 made 77 rough relaxations in a cell of 48 sites at one k-point, from different sites, remade bonds, random moves and net spins, and from the lowest neutral shapes among 120 relaxations in a learned potential. The search had no starts from the learned potential PET-MAD. In 3,051 other cases its starts gave a neutral form over 0.1 eV (4% of a typical gap) below the other first starts' in 1.0%, and such a form of another defect in 2.4%. That test covered only neutral states. r²SCAN+rVV10 relaxed the lowest few at each charge in the main cell of 108 sites at Γ, and HSE06, which has no dispersion here, relaxed the lowest few of those, and each charge's shape at the next. r²SCAN+rVV10 also tried HSE06's lowest. rev-vdW-DF2 relaxed only r²SCAN+rVV10's lowest, or failing that HSE06's. Each of these three functionals has its own lattice, which is strained and held. Forces were brought under 0.025 eV/Å. The charges from −2 to +2 were tried. The screened hybrid is a single point on HSE06's structure. It is r²SCAN with a share of exact exchange that follows the sheet's calculated screening, from 7% at short range to 100% at long range. Spin–orbit coupling is only in the values that name it, which are single points with any moment along the normal. Each listed charge's lowest state in the main cell was tested by our DFT code's search for lower electronic states. A charged cell is corrected to a lone defect by our own form of the dielectric-slab correction (after Komsa and others, Phys. Rev. X 4, 031044), with r²SCAN+rVV10's static polarisabilities and the far atoms' potentials.", "lab_check_and_known_error": "This kind missed its lab check for levels, sites and ionisation energies, and passed it for the type of doping. The levels were measured by tunnelling in Mo and W dichalcogenides on substrates, while these sheets are free, and are themselves uncertain by 0.1 to 0.35 eV. With spin–orbit shifts added, HSE06's one-electron levels missed 21 measured depths by 0.30 eV on average (14% of the gap, against a mark of 10%), mostly by being shallower, and ordered 87% of clearly different pairs rightly. Its charge transition levels missed 12 by 0.29 eV (15%), the screened hybrid's by 0.27 (14%), and both ordered only 55% rightly. HSE06 had the measured type of doping in 24 of 26 cases, and the site, shape or spin in 10 of 14, some of them measured on thicker crystals, and two hosts' ionisation energies missed by 3% on average. Before doubtful measurements were set aside those were 25 of 29, 10 of 15 and, for three hosts, 6%. No formation energy was checked against a measurement. In r²SCAN+rVV10, and mostly in Mo and W dichalcogenides, a cell about twice as large moved formation energies and levels by 0.02 eV on average (under 1% of the mean energy or gap), though a shallow carrier's can move by 0.2. In that functional VASP repeated 49 formation energies to 0.02 eV on average (0.7% of their mean size), and 99 levels to under 0.01 eV (0.3% of the gap). In 59 cases from across this kind, a search with three times the starts found an HSE06 state that was over 0.1 eV lower (4% of a typical gap) at 10 of 195 charges, by up to 0.85 eV, though at none in a Mo or W dichalcogenide.", "definitions": "A defect counts as named while its guests stay near their sites and no other atom leaves its own by most of a bond. Other defects of the same atoms, such as swaps, weren't searched in full. Charge transition levels are thermodynamic, between the lowest shapes and spins found at each charge, and include the weakly screened energy of charging a sheet in vacuum. Of the band gaps, only the screened hybrid's and G₀W₀'s have that energy too, so a level just beyond another method's edge (a negative depth) can be inside a free sheet's gap. The screened hybrid's depths can be a few tenths of an eV too large, as its gap is mostly wider than G₀W₀'s and lacks spin–orbit coupling. A substrate or a dielectric would narrow the gap, and make donors and acceptors shallower. A carrier spreads over the cell if its mean weight on the outer half of the atoms is over 60% of that on all. A charge that is only such a carrier isn't counted, and a method that doesn't hold a charge has no value for its levels. A defect that is positive at mid-gap acts as a donor, and one that is negative as an acceptor, while a neutral one may still be a deep trap. There two charges are given where a level lies within 0.1 eV, and a neutral defect's spread carrier counts as given up. The screening length is 2π times the in-plane polarisability. One-electron levels are Kohn–Sham eigenvalues above that method's valence band, aligned by the far atoms with no charge correction. They're among the ten bands on either side of the last filled one, less those that spread over the cell. Without spin or spin–orbit coupling each holds two electrons. HSE06's solid reservoirs have r²SCAN+rVV10's cells, which are scaled to its own minimum unless they hold layers, chains or molecules. In a limit that is rich in one of the host's elements, the monolayer sets the other's, and no further compound is considered. A method in which the monolayer is unstable against its elements has no such limits. Heights count from the bent sheet, and nearest atoms are in Å from the defect's middle, with z along the normal. Moments are Hirshfeld's. A small v is a vacancy.", "notes": ["In HSE06 the level to the charge +2 lies well inside the valence band, and isn't listed.", "In HSE06 the charge +1 is stable over less than 0.15 eV, which is within the method's error.", "In HSE06 the charge -2 is stable over less than 0.15 eV, which is within the method's error."], "host_values": {"lattice_constants_Å": {"HSE06": [3.221], "r²SCAN+rVV10": [3.233], "rev-vdW-DF2": [3.238]}, "bonds_in_HSE06_Å": {"W–Se": [2.51]}, "band_gap_eV": {"HSE06": 2.15, "screened hybrid": 2.67, "r²SCAN+rVV10": 1.77, "rev-vdW-DF2": 1.55, "r²SCAN+rVV10 with spin–orbit coupling": 1.42}, "valence_band_from_the_vacuum_eV": {"HSE06": -5.4, "screened hybrid": -5.7, "r²SCAN+rVV10": -5.26, "rev-vdW-DF2": -5.24, "r²SCAN+rVV10 with spin–orbit coupling": -5.03}, "static_screening_length_in_r²SCAN+rVV10_Å": 43.5, "formation_energy_eV_per_formula_unit": {"HSE06": -1.9, "r²SCAN+rVV10": -1.58, "rev-vdW-DF2": -1.44}}, "formation_energy_when_neutral_eV": {"from diamond-structure Ge and solid Se (P3_121)": {"HSE06": 3.23, "r²SCAN+rVV10": 3.19, "rev-vdW-DF2": 2.86}, "on the two limits": "They are lower bounds, since a guest's own compounds with the host's elements may form first, which can raise them by several eV.", "W-rich, with Ge from diamond-structure Ge": {"HSE06": 2.27, "r²SCAN+rVV10": 2.4, "rev-vdW-DF2": 2.14}, "Se-rich, with Ge from diamond-structure Ge": {"HSE06": 3.23, "r²SCAN+rVV10": 3.19, "rev-vdW-DF2": 2.86}}, "charge_with_the_Fermi_level_at_mid_gap": {"HSE06": "0 or -1", "screened hybrid": "0 or -1", "r²SCAN+rVV10": "0 or -1", "rev-vdW-DF2": "0"}, "charges_stable_within_the_gap": {"HSE06": [1, 0, -1, -2], "screened hybrid": [1, 0, -1, -2]}, "charge_transition_levels": [{"transition": "(+1/0)", "from_the_vacuum_eV": {"HSE06": -5.35, "screened hybrid": -5.4, "r²SCAN+rVV10": -5.38, "rev-vdW-DF2": -5.3, "r²SCAN+rVV10 with spin–orbit coupling": -5.33}, "above_the_valence_band_eV": {"HSE06": 0.05, "screened hybrid": 0.3, "r²SCAN+rVV10": -0.12, "rev-vdW-DF2": -0.07, "r²SCAN+rVV10 with spin–orbit coupling": -0.3}, "below_the_conduction_band_eV": {"HSE06": 2.1, "screened hybrid": 2.37, "r²SCAN+rVV10": 1.89, "rev-vdW-DF2": 1.61, "r²SCAN+rVV10 with spin–orbit coupling": 1.72}}, {"transition": "(0/-1)", "from_the_vacuum_eV": {"HSE06": -4.27, "screened hybrid": -4.3, "r²SCAN+rVV10": -4.33, "rev-vdW-DF2": -4.36, "r²SCAN+rVV10 with spin–orbit coupling": -4.3}, "above_the_valence_band_eV": {"HSE06": 1.13, "screened hybrid": 1.39, "r²SCAN+rVV10": 0.93, "rev-vdW-DF2": 0.87, "r²SCAN+rVV10 with spin–orbit coupling": 0.72}, "below_the_conduction_band_eV": {"HSE06": 1.02, "screened hybrid": 1.27, "r²SCAN+rVV10": 0.83, "rev-vdW-DF2": 0.67, "r²SCAN+rVV10 with spin–orbit coupling": 0.7}}, {"transition": "(-1/-2)", "from_the_vacuum_eV": {"HSE06": -3.33, "screened hybrid": -3.35, "r²SCAN+rVV10": -3.38, "rev-vdW-DF2": -3.41, "r²SCAN+rVV10 with spin–orbit coupling": -3.37}, "above_the_valence_band_eV": {"HSE06": 2.08, "screened hybrid": 2.35, "r²SCAN+rVV10": 1.88, "rev-vdW-DF2": 1.82, "r²SCAN+rVV10 with spin–orbit coupling": 1.66}, "below_the_conduction_band_eV": {"HSE06": 0.07, "screened hybrid": 0.32, "r²SCAN+rVV10": -0.12, "rev-vdW-DF2": -0.28, "r²SCAN+rVV10 with spin–orbit coupling": -0.24}}], "agreement_of_the_methods": "HSE06, r²SCAN+rVV10 and rev-vdW-DF2 agree on the sign of the formation energy from the elements, and span 0.37 eV, or 11% of the largest. HSE06, screened hybrid, r²SCAN+rVV10 and rev-vdW-DF2 agree on its charge at mid-gap, though a level lies close to there. From the vacuum, the 4 functionals' (+1/0) levels span 0.10 eV, or 5% of HSE06's gap. From the vacuum, the 4 functionals' (0/-1) levels span 0.09 eV, or 4% of HSE06's gap. From the vacuum, the 4 functionals' (-1/-2) levels span 0.08 eV, or 4% of HSE06's gap.", "states": [{"charge": 1, "method": "HSE06", "net_spin_μB": 1, "structure": "One Ge lies 0.46 Å outwards from a site of Se, with 3 W at 2.83 Å.", "largest_moments_μB": ["W 0.35", "Ge 0.19", "W 0.08"], "Bader_charges_e": ["Ge +0.26"], "one_electron_levels_in_the_gap_eV": {"HSE06": ["0.70: up, empty, 50% on W, 30% on Se, 19% on Ge", "1.99: up, empty, 50% on W, 46% on Se", "0.75: down, empty, 52% on W, 29% on Se, 19% on Ge", "0.79: down, empty, 50% on W, 30% on Se, 20% on Ge"], "r²SCAN+rVV10 with spin–orbit coupling": ["0.18: empty", "0.24 (×2): empty"]}, "charge_correction_eV": 0.76, "nearest_atoms": ["Ge 0.00 0.00 2.07", "W 1.48 0.96 -0.13", "W -1.49 0.97 -0.13", "W 0.01 -1.77 -0.13", "Se 3.10 0.04 1.62", "Se -3.09 0.05 1.62", "Se -1.56 -2.70 1.62", "Se 1.56 2.79 1.62", "Se -1.56 2.79 1.62", "Se 1.57 -2.71 1.62", "Se 0.00 0.03 -1.89"], "next_states_found": [{"higher_by_eV": {"HSE06": 0.44}, "net_spin_μB": 3, "structure": "One Ge lies 0.10 Å outwards from a site of Se, with 3 W at 2.59 Å."}]}, {"charge": 0, "method": "HSE06", "net_spin_μB": 2, "structure": "One Ge lies 0.36 Å outwards from a site of Se, with 3 W at 2.76 Å.", "largest_moments_μB": ["Ge 0.37", "W 0.34", "W 0.34", "W 0.34"], "Bader_charges_e": ["Ge +0.12"], "one_electron_levels_in_the_gap_eV": {"HSE06": ["0.13 (×2): up, filled, 57% on W, 31% on Se, 12% on Ge", "1.06 (×2): down, empty, 52% on W, 29% on Se, 20% on Ge"], "r²SCAN+rVV10 with spin–orbit coupling": ["0.47 (×2): empty"]}, "nearest_atoms": ["Ge 0.00 0.00 1.99", "W 0.00 -1.80 -0.10", "W -1.56 0.90 -0.10", "W 1.56 0.90 -0.10", "Se 1.58 -2.73 1.64", "Se 3.15 0.00 1.64", "Se 1.58 2.73 1.64", "Se -3.16 0.00 1.64", "Se -1.58 -2.73 1.64", "Se -1.58 2.73 1.64", "Se 0.00 0.00 -1.82"], "next_states_found": [{"higher_by_eV": {"HSE06": 0.07}, "net_spin_μB": 0, "structure": "One Ge lies 0.35 Å outwards and 0.12 Å sideways from a site of Se, with 3 W at 2.70 and 2.78 (×2) Å."}]}, {"charge": -1, "method": "HSE06", "net_spin_μB": 1, "structure": "One Ge lies 0.26 Å outwards and 0.05 Å sideways from a site of Se, with 3 W at 2.67 and 2.70 (×2) Å.", "largest_moments_μB": ["W 0.30", "W 0.25", "Ge 0.18"], "Bader_charges_e": ["Ge +0.00"], "one_electron_levels_in_the_gap_eV": {"HSE06": ["0.41 (×2): up, filled, 53% on W, 30% on Se, 16% on Ge", "0.04 (×2): down, filled, 56% on W, 24% on Se, 20% on Ge", "0.51: down, filled, 53% on W, 29% on Se, 17% on Ge", "1.31: down, empty, 52% on W, 28% on Se, 20% on Ge"], "r²SCAN+rVV10 with spin–orbit coupling": ["0.21: filled", "0.25: filled", "0.30: filled", "0.70: empty"]}, "charge_correction_eV": 0.8, "nearest_atoms": ["Ge 0.00 0.00 1.91", "W 1.54 0.99 -0.08", "W -1.53 1.00 -0.07", "W 0.02 -1.80 -0.06", "Se 3.14 0.05 1.64", "Se -3.13 0.06 1.64", "Se -1.57 -2.72 1.65", "Se 1.59 -2.72 1.65", "Se 1.58 2.81 1.65", "Se -1.57 2.82 1.65", "Se 0.01 0.04 -1.78"], "next_states_found": [{"higher_by_eV": {"HSE06": 0.02}, "net_spin_μB": 1, "structure": "One Ge lies 0.06 Å inwards from a site of Se, with 3 W at 2.51 Å."}]}, {"charge": -2, "method": "HSE06", "net_spin_μB": 0, "structure": "One Ge lies 0.17 Å outwards from a site of Se, with 3 W at 2.62 Å.", "Bader_charges_e": ["Ge -0.11"], "one_electron_levels_in_the_gap_eV": {"HSE06": ["0.52: filled, 48% on Ge, 34% on W, 18% on Se", "0.72 (×2): filled, 53% on W, 29% on Se, 18% on Ge"], "r²SCAN+rVV10 with spin–orbit coupling": ["0.30 (×2): filled", "0.51 (×4): filled"]}, "charge_correction_eV": 3.19, "nearest_atoms": ["Ge 0.00 0.00 1.83", "W 0.00 -1.83 -0.04", "W 1.59 0.92 -0.04", "W -1.59 0.92 -0.04", "Se 3.18 0.00 1.66", "Se -3.18 0.00 1.66", "Se -1.59 -2.75 1.66", "Se -1.59 2.75 1.66", "Se 1.59 -2.75 1.66", "Se 1.59 2.75 1.66", "Se 0.00 0.00 -1.74"]}], "lowest_neutral_shapes_of_the_search": [{"method": "r²SCAN+rVV10, roughly, in the small cell", "above_the_lowest_eV": 0.0, "net_spin_μB": 2, "structure": "One Ge lies 0.35 Å outwards from a site of Se, with 3 W at 2.75 Å."}, {"method": "r²SCAN+rVV10, roughly, in the small cell", "above_the_lowest_eV": 0.22, "net_spin_μB": 2, "structure": "One Ge lies 0.05 Å sideways from a site of Se, with 3 W at 2.52 and 2.56 (×2) Å."}, {"method": "r²SCAN+rVV10, roughly, in the small cell", "above_the_lowest_eV": 0.4, "net_spin_μB": 0, "structure": "One Ge lies 0.33 Å inwards from a site of Se, with 3 W at 2.43 Å."}], "run_times": ["r²SCAN+rVV10 single point in our DFT code (48 atoms): 22 s on 4 vCPUs (AMD EPYC).", "r²SCAN+rVV10 rough relaxations of the search, up to eight in turn, in our DFT code, 19 runs (48 atoms): 72 to 1,319 s each on 4 vCPUs (AMD EPYC 9755).", "relaxations with a learned potential, and not DFT (48 atoms): 8 s on one shared H100.", "r²SCAN+rVV10 single point in our DFT code, 7 runs (108 atoms): 83 to 186 s each on 16 vCPUs (AMD EPYC 9755, Intel Xeon, Intel Xeon 6975P-C).", "r²SCAN+rVV10 relaxation in our DFT code, 11 runs (108 atoms): 114 to 262 s each on 16 vCPUs (AMD EPYC 9755, Intel Xeon 6975P-C).", "HSE06 single point in our DFT code (108 atoms): 206 s on 16 vCPUs (Intel Xeon).", "HSE06 relaxation in our DFT code, 11 runs (108 atoms): 13 to 24 s each on one H100.", "HSE06 search for a lower electronic state in our DFT code, 8 runs (108 atoms): 39 to 88 s each on one H100.", "r²SCAN+rVV10 search for a lower electronic state in our DFT code, 7 runs (108 atoms): 457 to 1,465 s each on 16 vCPUs (AMD EPYC 9755).", "screened hybrid single point in our DFT code (108 atoms): 26 s on one H100.", "screened hybrid single point with a search for a lower electronic state in our DFT code, 5 runs (108 atoms): 44 to 117 s each on one H100.", "rev-vdW-DF2 single point in our DFT code (108 atoms): 39 s on 16 vCPUs (Intel Xeon).", "rev-vdW-DF2 relaxation with a search for a lower electronic state in our DFT code, 5 runs (108 atoms): 111 to 393 s each on 16 vCPUs (AMD EPYC 9755).", "r²SCAN+rVV10 spin–orbit single point in our DFT code (108 atoms): 21 s on one H100.", "r²SCAN+rVV10 spin–orbit single point with a search for a lower electronic state in our DFT code, 5 runs (108 atoms): 20 to 43 s each on one H100."]}